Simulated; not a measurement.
{"formula": "KMgF3", "space_group": "Pm-3m", "property": "lattice thermal conductivity", "of": {"temperature_K": 300}, "method": {"name": "the phonons' Boltzmann equation with three-phonon, four-phonon and isotope scattering, and wave-like tunnelling between branches, on forces from r²SCAN", "program": "The DFT code, phono3py 4.13 and FourPhonon 1.3, with our own scripts for the force constants", "known_error": "In our test of r²SCAN near 300 K on 44 crystals that are bonded in three dimensions, it lay typically 13% above single crystals' measured values and 50% above polycrystals', and one in ten was off by a factor of 2."}, "notes": ["The conductivity is a mean over directions, for the perfect lattice as it is at 0 K, whether or not that survives to this temperature.", "The force constants were fitted to the forces in 74 randomly displaced supercells, with Born charges found by perturbation theory with r²SCAN.", "The strongest bonds set the cubic forces' share, which says little of a loosely held atom.", "The carriers' medians are weighted by the heat that each mode carries, and that of the free path needn't be the product of the other two. These medians follow whichever modes still carry the heat, so more scattering can raise them.", "Branches are counted from the lowest at each wavevector.", "The phonons' mesh has 2,197 wavevectors, and a listed mode's share of the heat is that of all its equivalent wavevectors together. The modes nearest Γ also stand for the longer waves that the mesh misses, so their shares, and those of the lowest frequencies, depend on the mesh. The four-phonon rates are sampled at random, so the lifetime and share of a mode that is scattered mostly that way can be far off.", "Tunnelling between branches is in the conductivity, and is left out of the shares of the heat and of the medians.", "The grains' walls are taken to scatter every phonon.", "Wavevectors q are in the reciprocal axes of the conventional cell.", "The remaining notes are on the crystal's structure and ground state.", "The gap of a halide in r²SCAN is typically 25 to 35% too narrow, by our tests."], "structure": {"cell": {"a": 3.981}, "sites": [["K", "1a", 0, 0, 0], ["Mg", "1b", 0.5, 0.5, 0.5], ["F", "3c", 0, 0.5, 0.5]], "relaxed_in": "r²SCAN", "starting_structure": "a measured one from the Crystallography Open Database"}, "values": {"conductivity_W_per_m_K": 7.4, "isotopically_pure_conductivity_W_per_m_K": 7.5, "conductivity_in_100_nm_grains_W_per_m_K": 6.4, "frequency_below_which_heat_is_carried_in_100_nm_grains_cm-1": {"50%": 165, "90%": 329}, "percent_of_heat_by_the_lowest_three_branches_in_100_nm_grains": 45, "lattice_thermal_diffusivity_mm2_per_s": 2.6, "isochoric_heat_capacity_MJ_per_m3_K": 2.82, "heat_carriers": {"median_free_path_nm": 5.7, "median_speed_km_per_s": 3.2, "median_lifetime_ps": 2.2, "percent_of_heat_capacity_that_carries_half_the_heat": 6.4}, "frequency_below_which_heat_is_carried_cm-1": {"50%": 134, "90%": 323}, "percent_of_heat_by_frequency_cm-1": {"0 to 50": 11, "50 to 100": 25, "100 to 150": 17, "150 to 200": 14, "200 to 250": 12, "250 to 300": 8, "300 to 350": 6, "350 to 400": 2, "over 400": 5}, "percent_of_heat_by_branch": {"1": 16, "2": 17, "3": 18, "4": 2, "5": 5, "6": 7, "7 to 15": 35}, "modes_that_carry_the_most_heat": [{"branch": 3, "at": "q = (1/13, 1/13, 0)", "equivalent_wavevectors": 12, "frequency_cm-1": 61, "speed_km_per_s": 6.4, "lifetime_ps": 11, "percent_of_heat": 3.5}, {"branch": 3, "at": "q = (1/13, 0, 0)", "equivalent_wavevectors": 6, "frequency_cm-1": 44, "speed_km_per_s": 6.6, "lifetime_ps": 15, "percent_of_heat": 3.0}, {"branch": 3, "at": "q = (2/13, 1/13, 0)", "equivalent_wavevectors": 24, "frequency_cm-1": 93, "speed_km_per_s": 5.6, "lifetime_ps": 5.4, "percent_of_heat": 2.2}, {"branch": 3, "at": "q = (2/13, 1/13, 1/13)", "equivalent_wavevectors": 24, "frequency_cm-1": 101, "speed_km_per_s": 5.5, "lifetime_ps": 5.1, "percent_of_heat": 1.9}, {"branch": 3, "at": "q = (1/13, 1/13, 1/13)", "equivalent_wavevectors": 8, "frequency_cm-1": 74, "speed_km_per_s": 6.3, "lifetime_ps": 9.9, "percent_of_heat": 1.9}, {"branch": 1, "at": "q = (1/13, 1/13, 0)", "equivalent_wavevectors": 12, "frequency_cm-1": 36, "speed_km_per_s": 3.9, "lifetime_ps": 15, "percent_of_heat": 1.8}, {"branch": 2, "at": "q = (1/13, 1/13, 0)", "equivalent_wavevectors": 12, "frequency_cm-1": 37, "speed_km_per_s": 3.9, "lifetime_ps": 15, "percent_of_heat": 1.8}, {"branch": 2, "at": "q = (1/13, 0, 0)", "equivalent_wavevectors": 6, "frequency_cm-1": 26, "speed_km_per_s": 3.9, "lifetime_ps": 23, "percent_of_heat": 1.7}], "heat_capacity_weighted_anharmonic_linewidth_percent_of_frequency": 2.2, "cubic_forces_at_classical_thermal_displacements_percent_of_harmonic": 17, "four_phonon_percent_of_heat_carrying_phonons_scattering": 22, "tunnelling_percent_of_conductivity": 6}, "measured": ["The measured thermal conductivity of the lattice is 10 W/(m K), at room temperature, on a single crystal (quoted by Knoop, thesis, 2022).", "Defects scatter too, so a real sample's value tends to lie below a perfect crystal's."], "ground_state": {"method": "r²SCAN", "program": "dft", "energy_above_hull_meV_per_atom": 0, "magnetic_order": "none"}, "notes_on_the_results": {"notes": ["The conductivity would be 39% higher without four-phonon scattering, and 1% higher in the relaxation-time approximation.", "Our own correction for the longest sound waves, which phono3py's mesh samples poorly, gives 6% of the conductivity.", "Tunnelling isn't calculated again for the mean values without four-phonon scattering, with one isotope of each element and in grains, but is held at 0.44 W/(m K).", "By the fitted force constants, the lowest optical mode at Γ is 159 cm⁻¹, with 67% of its kinetic energy on K and 27% on F; and the lowest mode of the waves that double the cell, at R, is 99 cm⁻¹, with 100% of its kinetic energy on F.", "A separate calculation of its harmonic spectrum, by frozen waves, found no imaginary mode at its own wavevectors."]}, "run_times": {"this_property": ["Drawing of randomly displaced supercells: 1 s on 4 vCPUs (AMD EPYC).", "r²SCAN single point, 78 runs: from 7 s (20 atoms, 2×2×2 k-mesh) to 23 s (30 atoms, 18 k-points) on 4 vCPUs (AMD EPYC), summing to 16 min.", "r²SCAN DFPT permittivity and Born charges with their ground state (5 atoms, 128 k-points, further k-points of its own for the field's response): 8 s on 4 vCPUs (AMD EPYC).", "phono3py and FourPhonon, phonon Boltzmann transport with three-phonon scattering and randomly sampled four-phonon processes, after a fit of force constants to given forces (5 atoms, 2,197 three-phonon q-points): 74 s on 16 vCPUs (Intel Xeon).", "Together these used 84 vCPU-minutes."]}}